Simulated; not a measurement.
{"formula": "Ca2ZnAsP", "space_group": "Cmc2_1", "property": "electronic permittivity and Born charges", "method": {"name": "HSE06 perturbation theory, with the ions held, on the structure from r²SCAN", "program": "dft", "known_error": "In our tests of HSE06 on 19 crystals without moments, the electronic permittivity was typically 2% from the measured one, and at worst 35% too low."}, "notes": ["The indices and the reflectance, at normal incidence, hold well below the gap and above the vibrations, and the polarisability is by Clausius and Mossotti's relation. A single permittivity is a mean over directions, and the single index and the reflectance follow from the mean electronic permittivity. The principal indices are listed lowest first, and the birefringence is their spread.", "Tensors have x along a and y in the plane of a and b, and a Born tensor is that of the atom at its site's listed position, with a row for each direction of the field. An element's sites are numbered in the structure's order.", "The structure's stability wasn't tested in HSE06.", "The remaining notes are on the crystal's structure and ground state.", "The gap in r²SCAN is typically 20 to 30% too narrow, by our tests."], "caution": "Some of these results are doubtful; see the notes after them.", "structure": {"cell": {"a": 4.108, "b": 15.558, "c": 7.16}, "sites": [["Ca", "4a", 0, 0.0335, 0], ["Ca", "4a", 0, 0.2079, 0.3452], ["Zn", "4a", 0, 0.4044, 0.1561], ["As", "4a", 0, 0.4347, 0.7932], ["P", "4a", 0, 0.169, 0.7381]], "relaxed_in": "r²SCAN", "starting_structure": "a calculated one from the Open Quantum Materials Database"}, "values": {"electronic_permittivity": 8.35, "refractive_index": 2.89, "principal_refractive_indices": [2.863, 2.901, 2.903], "birefringence": 0.04, "reflectance_below_the_gap": 0.236, "electronic_polarisability_Å3_per_formula_unit": 19.4, "electronic_permittivity_tensor": [[8.42, 0, 0], [0, 8.2, 0], [0, 0, 8.43]], "born_charges_e": [{"site": "Ca1", "mean": 1.99, "tensor": [[2.2, 0, 0], [0, 1.35, -0.15], [0, -0.1, 2.42]]}, {"site": "Ca2", "mean": 2.42, "tensor": [[2.27, 0, 0], [0, 3.19, -0.53], [0, -0.53, 1.82]]}, {"site": "Zn", "mean": 1.7, "tensor": [[1.93, 0, 0], [0, 1.41, -0.08], [0, 0.28, 1.76]]}, {"site": "As", "mean": -2.98, "tensor": [[-2.95, 0, 0], [0, -2.74, 0.51], [0, 0.2, -3.25]]}, {"site": "P", "mean": -3.14, "tensor": [[-3.45, 0, 0], [0, -3.22, -0.28], [0, -0.02, -2.75]]}]}, "ground_state": {"method": "r²SCAN", "program": "dft", "energy_above_hull_meV_per_atom": 0, "magnetic_order": "none"}, "notes_on_the_results": {"notes": ["Those differ slightly, which adds to the error of any difference between the runs, and can by itself fail a check.", "The field's k-mesh was a little too coarse. So HSE06's response is corrected by two thirds of the change that r²SCAN shows from that mesh to a converged one, since HSE06's electronic permittivity changed by about that share in our tests. Uncorrected, the mean electronic permittivity is 8.13.", "Where the gap without exact exchange is narrow or closed, as it is here, HSE06's electronic permittivity can be far off."]}, "run_times": {"this_property": ["HSE06 single point (10 atoms, 40 k-points): 22 s on 16 vCPUs (AMD EPYC).", "HSE06 DFPT permittivity and Born charges with their ground state (10 atoms, 40 k-points): 14 min on 32 vCPUs (AMD EPYC).", "r²SCAN DFPT permittivity and Born charges with their ground state (10 atoms, 40 k-points): 75 s on 16 vCPUs (AMD EPYC).", "r²SCAN DFPT permittivity and Born charges with their ground state (10 atoms, 144 k-points, further k-points of its own for the field's response): 38 s on 16 vCPUs (AMD EPYC).", "Together these used 8.2 vCPU-hours."]}}